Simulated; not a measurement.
{"formula": "La6Ru2RhPt", "space_group": "R3", "property": "orbital make-up of the electronic states", "method": {"name": "r²SCAN, with Löwdin's projections of the states", "program": "our DFT code", "known_error": "In our tests on 61 crystals, our DFT code and VASP agreed within 0.05 eV on a centre and 1 point on a share nine times in ten, but another choice of orbitals often changes a share by 10 to 60% of itself, and typically moves a centre by 0.1 eV, or by 0.3 for an early metal's d and 0.7 for a metal's p."}, "notes": ["Our DFT code projects the states on free atoms' orbitals, made orthogonal by Löwdin's method, and our own script averages over energy, so counts and shares are approximate.", "A shell's centre is the mean energy of the middle 80% of its filled states, over all its element's atoms, and its marks are the means around their 10% and 90% points. Its count includes its share of the bonds, so a formally empty shell has one too.", "Energies are from the Fermi level, and states are counted down to −12 eV, or −17 for La 5d. A shell may have gaps between its marks, so its centre is a mean and needn't be a level. Weight in a distant band can pull a mark far out, and the centre too.", "Densities of states are of both spins, and are converged to about 5%, except beside narrow peaks and in dips. Those at the Fermi level are averaged over about 0.1 eV, so beside a steep edge they take in its tail.", "The rest of the states lies in shells that aren't named, such as most elements' outer s, or in no orbital, as between the atoms. Most metals' empty p shells aren't projected on, so their neighbours' counts and shares take in part of that weight.", "The d shell of La is wide enough to take in part of the neighbours' states, so its weight in the filled states and at the Fermi level can be too high.", "The f shell of La is empty in the free atom, so its count is mixed in from other states, and its weight in the filled states and at the Fermi level depends much on the projection.", "These states are calculated without spin–orbit coupling, which would split Pt 5d."], "values": {"filled_shells": {"La 5d": {"electrons_per_atom": 2.0, "centre_eV": -1.94, "lower_mark_eV": -3.8, "upper_mark_eV": -0.4}, "La 4f": {"electrons_per_atom": 0.2, "centre_eV": -1.81, "lower_mark_eV": -3.5, "upper_mark_eV": -0.5}, "Ru 4d": {"electrons_per_atom": 7.5, "centre_eV": -1.76, "lower_mark_eV": -2.7, "upper_mark_eV": -1.0}, "Rh 4d": {"electrons_per_atom": 8.4, "centre_eV": -2.61, "lower_mark_eV": -3.2, "upper_mark_eV": -1.7}, "Pt 5d": {"electrons_per_atom": 8.9, "centre_eV": -3.77, "lower_mark_eV": -4.0, "upper_mark_eV": -2.8}}, "states_at_the_fermi_level_per_eV_per_atom": 0.51, "mean_states_per_eV_per_atom_in_ranges_from_the_fermi_level": {"−1.5 to 0 eV": 0.83, "−0.3 to 0 eV": 0.53, "0 to 0.3 eV": 0.52, "0 to 1.5 eV": 1.13}, "shares_at_the_fermi_level_percent": {"La 5d": 57, "Ru 4d": 9, "La 4f": 6, "Rh 4d": 2, "Pt 5d": 1, "the rest": 23}, "states_at_the_fermi_level_per_eV_per_atom_of_its_element": {"La 5d": 0.49, "La 4f": 0.054, "Ru 4d": 0.24, "Rh 4d": 0.12, "Pt 5d": 0.072}}, "structure": {"cell": {"a": 7.206, "c": 19.683}, "sites": [["La", "9b", 0.0005, 0.3266, 0], ["La", "9b", 0.0121, 0.6763, 0.1685], ["Ru", "3a", 0, 0, 0.0877], ["Ru", "3a", 0, 0, 0.5892], ["Rh", "3a", 0, 0, 0.2485], ["Pt", "3a", 0, 0, 0.7502]], "relaxed_in": "r²SCAN", "starting_structure": "a calculated one from the Alexandria database"}, "ground_state": {"method": "r²SCAN", "program": "our DFT code", "energy_above_hull_meV_per_atom": 60, "magnetic_order": "none"}, "notes_on_the_results": {"notes": ["Within 1.5 eV of the Fermi level the density of states, per eV and atom and averaged over about 0.1 eV, is highest (1.98) at the lower end of that range. Within 1.5 eV of the Fermi level it is lowest (0.45) at −0.60 eV."]}, "run_times": {"this_property": ["Our DFT code, r²SCAN single point with density of states (10 atoms, 6×6×6 k-mesh, 11×11×11 k-mesh for the density of states): 76 s on 16 vCPUs (AMD EPYC)."]}}